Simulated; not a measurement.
{"material": "amorphous SiO₂/largely crystalline HfO₂ with an oxide layer of 50% Dy and 50% Gd", "family": "dipole layers between amorphous silica and largely crystalline hafnia", "design": {"dopant": "Dy", "codopant": "Gd", "share": 50}, "added_cations_1e14_per_cm2": {"Dy": 3.63, "Gd": 3.63}, "method": "Learned potentials made this structure. NEP89 quenched the two films, and PET-MAD relaxed them, and then, with every mass set to 25 u, melted the middle of the stack at 5000 K, held it at 3200 K for 4.5 ps, cooled it to 1400 K in 9 ps and then to 100 K, and relaxed it. r²SCAN in VASP at 420 eV (PAW, Γ point, dipole correction) then relaxed it for up to 12 steps, towards 0.12 eV/Å. Atoms tagged 0 stayed where the potentials put them, and those tagged 2 moved as one body. A threshold shift is the vacuum step of a blank, which is the same stack with a layer of HfO₂, less this stack's. The learned potential is poor for open 4f shells, so it melted Y in place of Dy, and only the DFT relaxation tells the two apart. There Dy is trivalent, with its 4f electrons held in the core, so their levels are left out of the gap. The learned potential is poor for open 4f shells, so it melted Y in place of Gd, and only the DFT relaxation tells the two apart. There Gd is trivalent, with its 4f electrons held in the core, so their levels are left out of the gap. Our DFT code has no PAW file of Eu, Gd or Yb with 4f in the core, so VASP calculated these cells. The undoped ones are our DFT code's.", "check_against_measurements": "This method missed its check: for six elements, differences between mean shifts were 0.32 V off, where 0.25 was allowed and predicting no change gives 0.44. That supports a large change's direction, and not its size. The other quantities are unchecked. Measured with Dy alone, in other stacks: about −0.25 V from a 1 nm cap, of which an unknown share reached the interface (Van Elshocht et al., Journal of Vacuum Science and Technology B 27, 209, 2009). Measured with Gd alone, in other stacks: about −0.35 V from a cap of unknown dose, though +0.11 V without the gate's silicon overlayer (Caraveo-Frescas et al., Applied Physics Letters, 2012).", "limits": "There is no silicon channel, gate metal or fixed charge, and the layer was put at the interface by hand. The potentials have no explicit long-range electrostatics. PET-MAD's energies favour large dipoles more than r²SCAN's do, so it probably exaggerates differences between layers. The slab's free faces can set its gap. The melt's height is fixed by an assumed volume for each oxide, which the added thickness mostly repeats.", "note": "This is one small glass. Its step scatters from glass to glass by 0.6 to 1.2 V, depending on the layer, so only the mean of many is a prediction. A state's shares are of its weight inside VASP's PAW spheres, and another division would give other shares.", "caution": "Some of these results are doubtful; see the notes after them.", "zero_of_the_shifts": "The blank only adds HfO₂ to HfO₂, which should shift nothing, yet its vacuum step lies 0.26 ± 0.05 V from that of the stack with no layer, for an unknown cause. So the zero of these shifts is unsure by about that much, and those from the blank were mostly more negative than the measured ones.", "threshold_shift_of_all_cells_V": {"mean": -0.397, "standard_error": 0.07, "cells": 128, "mean_from_the_stack_with_no_layer": -0.133}, "r2SCAN": {"vacuum_step_hafnia_less_silica_eV": -3.18, "slab_gap_eV": 2.84, "highest_filled_state_shares": {"Si": 0.0, "O": 0.96, "Hf": 0.0, "Gd": 0.04, "Dy": 0.0}, "lowest_empty_state_shares": {"Si": 0.0, "O": 0.14, "Hf": 0.85, "Gd": 0.0, "Dy": 0.0}, "threshold_shift_V": 1.158, "largest_force_left_eV_per_angstrom": 0.11, "dopants": {"Dy": {"effective_coordination_number": 5.66, "oxygen_bond_angstrom": 2.295, "share_of_its_oxygens_on_Si": 0.44, "share_of_its_oxygens_on_Hf": 0.61}, "Gd": {"effective_coordination_number": 5.02, "oxygen_bond_angstrom": 2.256, "share_of_its_oxygens_on_Si": 0.67, "share_of_its_oxygens_on_Hf": 0.43}}, "Si_O_Si_bridges": 40, "oxygens_on_one_Si": 16, "O_O_bonds": 0}, "structure_from_the_learned_potentials": {"cell_angstrom": [10.5, 10.5, 29.0], "elements": "Si O Si O Si O Si Si O O O Si O Si O O O Si O O O O Si O Si O O O O Si O O O O O O Si Si Si Si Si O O O O O Si O O O O O O O O O Si O O O Si Si O O O Si O Si O O Si Si O O Hf Hf O O Hf O Hf O O O O Hf Hf O Hf O Hf O O Hf O O O O O Hf O Hf O O O O Hf O O O O Hf O O Hf O O Hf Hf O O Hf O Hf Hf O Hf O O O Hf O O O Hf O O O O O O Hf Hf O O O O Gd Gd Dy Dy O Dy O Gd O O Dy O O O O O Gd", "tags": "01010000111111011111110110011001001011101000011110000010000101001101001012122112212112211222111221112121111122121111221112221212122122122212122211111111111111111111", "positions_angstrom": [[3.743, 9.258, 7.178], [5.188, 9.334, 13.54], [0.996, 9.025, 6.337], [3.883, 3.28, 13.506], [5.669, 6.847, 7.344], [3.729, 0.395, 7.392], [1.188, 6.043, 6.017], [9.689, 3.949, 5.786], [7.786, 9.111, 12.695], [3.796, 8.376, 11.434], [8.519, 2.69, 10.18], [8.657, 1.305, 9.297], [1.37, 8.283, 10.397], [2.334, 3.814, 13.789], [6.398, 7.084, 8.77], [0.54, 5.838, 14.619], [6.06, 9.651, 10.87], [9.884, 9.166, 15.29], [0.367, 4.778, 9.904], [1.207, 2.622, 14.249], [9.147, 4.11, 12.305], [2.693, 4.514, 15.236], [3.985, 4.706, 6.139], [9.329, 2.163, 15.29], [4.71, 0.411, 13.929], [5.349, 4.508, 5.213], [6.988, 3.467, 7.047], [8.578, 0.025, 10.353], [0.091, 8.596, 16.639], [10.188, 5.199, 8.452], [9.614, 4.097, 7.413], [9.195, 6.692, 18.468], [8.946, 6.193, 8.736], [3.477, 3.138, 6.377], [2.641, 5.993, 10.697], [4.702, 2.614, 8.459], [7.976, 3.848, 11.256], [1.081, 7.251, 14.179], [4.837, 9.483, 11.897], [4.295, 1.884, 7.074], [1.743, 4.618, 10.819], [2.595, 9.152, 6.029], [4.532, 5.652, 7.389], [8.241, 4.316, 5.081], [0.747, 9.041, 7.948], [1.605, 4.449, 12.491], [2.423, 7.472, 11.302], [8.078, 7.907, 10.463], [1.833, 7.305, 12.772], [8.18, 1.117, 6.042], [0.695, 7.567, 5.67], [9.844, 1.242, 8.052], [0.072, 10.287, 5.849], [0.232, 5.026, 5.2], [2.144, 0.225, 9.721], [2.716, 5.594, 5.614], [6.854, 4.629, 5.895], [5.634, 1.477, 6.262], [7.288, 1.22, 8.453], [6.617, 3.514, 12.142], [9.772, 1.103, 6.4], [0.361, 1.654, 15.26], [5.046, 8.304, 6.842], [3.22, 8.6, 8.571], [7.444, 5.25, 10.53], [7.686, 6.582, 9.636], [6.85, 6.189, 6.405], [1.814, 9.258, 9.177], [0.929, 5.877, 7.628], [10.278, 2.436, 5.602], [7.709, 9.339, 11.115], [7.044, 1.832, 6.957], [6.915, 8.359, 19.735], [2.997, 3.081, 21.907], [5.314, 1.183, 18.542], [1.748, 6.573, 23.493], [5.851, 4.828, 23.917], [1.682, 1.285, 20.027], [2.743, 10.004, 19.825], [0.602, 4.824, 23.919], [1.749, 3.075, 23.493], [4.184, 1.276, 20.261], [8.246, 3.075, 21.907], [6.845, 1.349, 19.886], [3.919, 10.096, 18.071], [9.66, 8.323, 22.389], [6.998, 3.076, 23.494], [3.727, 4.827, 20.154], [2.876, 2.984, 19.754], [0.604, 8.324, 23.913], [4.411, 8.327, 22.389], [5.525, 10.077, 22.103], [3.761, 7.085, 17.864], [5.774, 4.6, 13.603], [9.201, 4.792, 16.625], [0.603, 1.326, 23.916], [8.245, 6.578, 21.906], [9.434, 1.279, 20.31], [7.46, 5.45, 14.443], [5.474, 8.278, 18.074], [3.044, 4.829, 23.865], [7.72, 6.474, 19.734], [0.274, 6.572, 22.103], [1.688, 8.256, 20.082], [1.239, 9.987, 18.381], [9.217, 2.894, 18.293], [8.041, 10.104, 19.677], [9.479, 8.63, 20.186], [0.276, 3.076, 22.103], [2.995, 10.075, 21.905], [8.3, 9.378, 15.424], [9.661, 4.824, 22.39], [6.954, 4.54, 19.358], [5.494, 8.06, 16.05], [0.209, 1.42, 18.614], [2.244, 7.884, 15.203], [8.295, 1.329, 23.865], [1.747, 10.074, 23.49], [0.194, 8.119, 18.661], [9.115, 0.148, 18.025], [4.229, 8.328, 20.152], [9.661, 1.326, 22.389], [5.853, 1.326, 23.918], [6.997, 6.576, 23.492], [8.059, 2.987, 19.894], [3.045, 8.326, 23.863], [2.972, 6.683, 19.686], [3.045, 1.327, 23.858], [6.528, 6.556, 18.021], [8.292, 4.827, 23.861], [4.411, 4.827, 22.39], [6.353, 2.371, 17.219], [8.296, 8.326, 23.865], [8.245, 10.077, 21.908], [10.244, 4.83, 18.312], [5.524, 3.076, 22.104], [2.996, 6.576, 21.906], [5.854, 8.328, 23.916], [0.313, 0.025, 14.924], [0.272, 10.075, 22.103], [6.533, 10.145, 17.912], [4.413, 1.326, 22.387], [6.999, 10.076, 23.494], [5.524, 6.578, 22.102], [10.247, 8.194, 14.073], [2.518, 3.323, 10.366], [1.226, 6.279, 18.595], [9.494, 4.45, 14.342], [3.672, 1.679, 10.088], [4.109, 2.714, 15.828], [6.869, 7.868, 14.24], [1.147, 1.558, 16.688], [7.051, 4.661, 16.999], [4.282, 0.546, 12.265], [2.213, 9.821, 16.354], [5.071, 6.412, 13.639], [9.379, 4.776, 20.225], [3.903, 6.468, 15.641], [1.194, 3.447, 18.778], [5.852, 1.277, 14.672], [5.328, 4.478, 15.649], [3.456, 0.543, 14.957], [3.822, 2.541, 18.02], [7.682, 0.857, 16.23]]}, "structure_after_r2SCAN": {"cell_angstrom": [10.5, 10.5, 29.0], "elements": "Si O Si O Si O Si Si O O O Si O Si O O O Si O O O O Si O Si O O O O Si O O O O O O Si Si Si Si Si O O O O O Si O O O O O O O O O Si O O O Si Si O O O Si O Si O O Si Si O O Hf Hf O O Hf O Hf O O O O Hf Hf O Hf O Hf O O Hf O O O O O Hf O Hf O O O O Hf O O O O Hf O O Hf O O Hf Hf O O Hf O Hf Hf O Hf O O O Hf O O O Hf O O O O O O Hf Hf O O O O Gd Gd Dy Dy O Dy O Gd O O Dy O O O O O Gd", "tags": "01010000111111011111110110011001001011101000011110000010000101001101001012122112212112211222111221112121111122121111221112221212122122122212122211111111111111111111", "positions_angstrom": [[3.743, 9.258, 7.178], [5.182, 9.279, 13.411], [0.996, 9.025, 6.337], [3.915, 3.308, 13.259], [5.669, 6.847, 7.344], [3.729, 0.395, 7.392], [1.188, 6.043, 6.017], [9.689, 3.949, 5.786], [7.786, 9.178, 12.648], [3.827, 8.302, 11.312], [8.559, 2.673, 10.136], [8.672, 1.286, 9.266], [1.364, 8.224, 10.37], [2.358, 3.762, 13.606], [6.398, 7.084, 8.77], [0.589, 5.872, 14.629], [6.092, 9.591, 10.759], [9.874, 9.128, 15.076], [0.34, 4.778, 9.889], [1.29, 2.51, 14.004], [9.162, 4.241, 12.134], [2.694, 4.415, 15.079], [3.985, 4.706, 6.139], [9.356, 2.199, 15.044], [4.741, 0.368, 13.76], [5.349, 4.508, 5.213], [6.988, 3.467, 7.047], [8.607, -0.002, 10.305], [0.1, 8.573, 16.425], [10.188, 5.199, 8.452], [9.614, 4.097, 7.413], [9.191, 6.697, 18.253], [8.946, 6.193, 8.736], [3.477, 3.138, 6.377], [2.68, 5.93, 10.57], [4.702, 2.614, 8.459], [7.978, 3.837, 11.15], [1.114, 7.239, 14.051], [4.857, 9.415, 11.759], [4.295, 1.884, 7.074], [1.718, 4.605, 10.748], [2.595, 9.152, 6.029], [4.532, 5.652, 7.389], [8.241, 4.316, 5.081], [0.747, 9.041, 7.948], [1.548, 4.492, 12.419], [2.461, 7.397, 11.195], [8.089, 7.845, 10.505], [1.923, 7.176, 12.683], [8.18, 1.117, 6.042], [0.695, 7.567, 5.67], [9.844, 1.242, 8.052], [0.072, 10.287, 5.849], [0.232, 5.026, 5.2], [2.11, 0.186, 9.748], [2.716, 5.594, 5.614], [6.854, 4.629, 5.895], [5.634, 1.477, 6.262], [7.288, 1.22, 8.453], [6.683, 3.41, 12.085], [9.772, 1.103, 6.4], [0.366, 1.628, 15.011], [5.046, 8.304, 6.842], [3.22, 8.6, 8.571], [7.348, 5.212, 10.46], [7.676, 6.564, 9.618], [6.85, 6.189, 6.405], [1.801, 9.236, 9.175], [0.929, 5.877, 7.628], [10.278, 2.436, 5.602], [7.736, 9.325, 11.056], [7.044, 1.832, 6.957], [6.899, 8.363, 19.482], [2.957, 3.091, 21.623], [5.311, 1.184, 18.303], [1.708, 6.583, 23.209], [5.811, 4.838, 23.633], [1.678, 1.305, 19.763], [2.715, 10.019, 19.567], [0.562, 4.834, 23.636], [1.709, 3.085, 23.209], [4.169, 1.284, 20.005], [8.206, 3.085, 21.623], [6.84, 1.362, 19.626], [3.909, 10.1, 17.848], [9.62, 8.333, 22.105], [6.958, 3.086, 23.21], [3.7, 4.836, 19.894], [2.854, 2.992, 19.484], [0.564, 8.334, 23.629], [4.371, 8.337, 22.105], [5.485, 10.087, 21.82], [3.752, 7.076, 17.628], [5.774, 4.603, 13.401], [9.155, 4.819, 16.442], [0.563, 1.336, 23.632], [8.205, 6.588, 21.622], [9.416, 1.295, 20.051], [7.441, 5.448, 14.309], [5.456, 8.282, 17.849], [3.004, 4.839, 23.581], [7.696, 6.483, 19.47], [0.234, 6.582, 21.82], [1.679, 8.263, 19.818], [1.2, 9.998, 18.174], [9.215, 2.886, 18.03], [8.018, 10.109, 19.412], [9.457, 8.65, 19.934], [0.236, 3.086, 21.819], [2.955, 10.085, 21.621], [8.294, 9.302, 15.281], [9.621, 4.834, 22.106], [6.952, 4.55, 19.109], [5.468, 8.059, 15.847], [0.195, 1.426, 18.369], [2.275, 7.912, 15.038], [8.255, 1.339, 23.581], [1.707, 10.084, 23.206], [0.176, 8.121, 18.43], [9.107, 0.146, 17.797], [4.202, 8.329, 19.901], [9.621, 1.336, 22.105], [5.813, 1.336, 23.634], [6.957, 6.586, 23.208], [8.052, 2.992, 19.615], [3.005, 8.336, 23.58], [2.944, 6.689, 19.422], [3.005, 1.337, 23.574], [6.512, 6.567, 17.782], [8.252, 4.837, 23.578], [4.371, 4.837, 22.106], [6.318, 2.376, 16.987], [8.256, 8.336, 23.581], [8.205, 10.087, 21.624], [10.237, 4.84, 18.075], [5.484, 3.086, 21.821], [2.956, 6.586, 21.622], [5.814, 8.338, 23.632], [0.261, 0.004, 14.703], [0.232, 10.085, 21.819], [6.514, 10.142, 17.693], [4.373, 1.336, 22.104], [6.959, 10.086, 23.21], [5.484, 6.588, 21.818], [10.278, 8.169, 13.853], [2.45, 3.275, 10.354], [1.208, 6.278, 18.369], [9.54, 4.475, 14.176], [3.653, 1.656, 10.068], [4.121, 2.695, 15.623], [6.878, 7.825, 14.089], [1.115, 1.544, 16.462], [7.016, 4.687, 16.738], [4.308, 0.486, 12.121], [2.233, 9.835, 16.146], [5.083, 6.414, 13.437], [9.364, 4.758, 19.97], [3.894, 6.455, 15.41], [1.176, 3.455, 18.535], [5.889, 1.246, 14.471], [5.302, 4.481, 15.408], [3.488, 0.567, 14.771], [3.802, 2.527, 17.787], [7.693, 0.87, 15.951]]}, "notes_on_the_results": {"known_limit": "Where our DFT code holds a lanthanide's 4f shell in the core, it uses pslibrary's PAW files with an added f projector. That projector was set by agreement with VASP, so a repeat in VASP isn't wholly independent. "}, "run_times": ["melt and quench of 2 cells with the learned potential PET-MAD, 64 runs (164 atoms): 2,118 to 5,476 s each on 4 vCPUs (AMD EPYC, Intel Xeon).", "r²SCAN relaxation in VASP, 128 runs (164 atoms): 1,031 to 5,583 s each on 16 vCPUs (AMD EPYC, Intel Xeon).", "HSE06 single point in VASP, 4 runs (164 atoms): 1,487 to 2,239 s each on 16 vCPUs (AMD EPYC)."]}